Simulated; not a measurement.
{"formula": "Ca2IrZn2", "space_group": "C2/m", "property": "relaxed structure and formation energy", "method": {"name": "r²SCAN", "program": "our DFT code", "known_error": "On alloys and other crystals with few anions or none in our tests, it missed measured formation enthalpies by 0.05 eV per atom and volumes by 1.5% on average. Its competing phases and elements may have used any of our builds. Put on one zero, their energies agreed within 0.13 meV per atom in nine of ten, but about one magnetic run in fifty ended in another state."}, "notes": ["A learned potential took the relaxation's first steps, and DFT finished it. No distortion of lower symmetry was looked for, except any that an order of spins or orbitals brings, so the crystal may be unstable against one.", "The values with spin–orbit coupling rest on a further run, with no atom moved. All the others leave it out. In our tests on six compounds, our DFT code and VASP differed by 0.01 eV per atom on average in the coupling's effect on the formation energy.", "The hull is built from a list of measured and predicted phases of these elements, in the same method. Most of those were relaxed by a learned potential and then loosely by DFT, which in a few left the potential's cell as it was.", "In our tests the cohesive energies of 22 transition metals missed by 0.4 eV per atom on average, and a compound carries its elements' errors in proportion.", "The states at the Fermi level are averaged over about 0.1 eV.", "A label such as Ca1 counts that element's sites, in the structure's order.", "The formation energy is relative to fcc Ca, fcc Ir and hcp Zn."], "structure": {"cell": {"a": 10.587, "b": 4.181, "c": 11, "beta": 113.23}, "sites": [["Ca", "4i", -0.0002, 0, 0.3376], ["Ca", "4i", 0.204, 0, 0.1311], ["Ir", "4i", 0.2999, 0, 0.6754], ["Zn", "4i", 0.3179, 0, 0.4473], ["Zn", "4i", 0.4945, 0, 0.1132]], "relaxed_in": "r²SCAN", "before_relaxation": {"source": "a calculated one from the Alexandria database", "space_group": "C2/m", "cell": {"a": 10.617, "b": 4.209, "c": 11.126, "beta": 113.1}, "sites": [["Ca", "4i", 0.0002, 0, 0.3374], ["Ca", "4i", 0.203, 0, 0.1314], ["Ir", "4i", 0.2998, 0, 0.6766], ["Zn", "4i", 0.321, 0, 0.4481], ["Zn", "4i", 0.4912, 0, 0.113]]}}, "values": {"formation_energy_eV_per_atom": -0.402, "energy_above_hull_meV_per_atom": 32, "cohesive_energy_eV_per_atom": 3.25, "band_gap_eV": 0.0, "states_at_fermi_level_per_eV_per_atom": 0.43, "unenhanced_sommerfeld_coefficient_mJ_per_K2_per_mol_of_atoms": 1.01, "density_g_per_cm3": 5.98, "volume_Å3_per_atom": 22.37, "magnetic_order": "none", "formation_energy_with_spin_orbit_eV_per_atom": -0.388, "band_gap_with_spin_orbit_eV": 0.0, "states_at_fermi_level_with_spin_orbit_per_eV_per_atom": 0.44, "dimensions_of_bonding": 3, "is_polar": false, "nearest_neighbours_Å": {"Ir–Zn": 2.48, "Ca–Ir": 3.0}, "neighbours": {"Ca1": "3 Ir (2 at 3.02 and 1 at 3.12 Å), 7 Zn at 3.10 to 3.37 Å and 4 Ca (1 at 3.57 and 3 at 3.70 Å)", "Ca2": "2 Ir at 3.00 Å, 6 Zn at 3.00 to 3.40 Å and 3 Ca at 3.70 Å", "Ir": "4 Zn (1 at 2.48, 2 at 2.53 and 1 at 2.59 Å) and 5 Ca (2 at 3.00, 2 at 3.02 and 1 at 3.12 Å)", "Zn1": "3 Ir (2 at 2.53 and 1 at 2.59 Å), 2 Zn at 3.02 Å and 6 Ca at 3.10 to 3.37 Å", "Zn2": "1 Ir at 2.48 Å, 1 Zn at 2.54 Å (Ir–Zn–Zn 124°) and 7 Ca at 3.00 to 3.40 Å"}, "lowest_mixture_of_other_formulas": [{"formula": "Ca2IrZn3", "space_group": "P6_3/mmc", "share_of_atoms": 0.45, "formation_energy_eV_per_atom": -0.436, "structure_is_from": "Alexandria"}, {"formula": "Ca3IrZn2", "space_group": "Pnma", "share_of_atoms": 0.3, "formation_energy_eV_per_atom": -0.378, "structure_is_from": "Alexandria"}, {"formula": "Ca4Ir3Zn3", "space_group": "Cm", "share_of_atoms": 0.25, "formation_energy_eV_per_atom": -0.494, "structure_is_from": "our own calculations"}], "energy_above_that_mixture_meV_per_atom": 31}, "notes_on_the_results": {"notes": ["The crystal lies 32 meV per atom above another structure of this formula, one from our own calculations in space group Imm2. That structure has a formation energy of −0.435 eV per atom and 21.1 Å³ per atom, and is listed with 5 atoms in its primitive cell. On its own mesh of k-points, that structure's gap is zero in r²SCAN.", "The relaxed crystal is itself among the listed phases, one from Alexandria.", "No lower state came from starting with parallel spins."]}, "run_times": {"relaxation_and_ground_state": ["The learned potential PET-MAD, first guess at the structure, which DFT may not use (10 atoms): 11 s on 4 vCPUs (AMD EPYC).", "Our DFT code, r²SCAN single point, 2 runs (10 atoms): 11 s (180 k-points, light settings) and 32 s (48 k-points, spin-polarised) on 4 vCPUs.", "Our DFT code, r²SCAN single point, 3 runs (10 atoms): from 11 s (180 k-points, spin-polarised, light settings) to 15 s (480 k-points) on 16 vCPUs (AMD EPYC), summing to 38 s.", "Our DFT code, r²SCAN relaxation, 2 runs (10 atoms): 17 s (200 k-points, 6 steps) and 21 s (480 k-points, 4 steps) on 16 vCPUs (AMD EPYC).", "Our DFT code, r²SCAN single point with band energies (10 atoms, 240 k-points, bands at 283 k-points): 22 s on 16 vCPUs (AMD EPYC).", "Our DFT code, r²SCAN single point with density of states (10 atoms, 98 k-points, 784-point k-mesh for the density of states): 14 s on 16 vCPUs (AMD EPYC).", "Our DFT code, r²SCAN+SOC single point with density of states (10 atoms, 98 k-points, 784-point k-mesh for the density of states): 52 s on 16 vCPUs (AMD EPYC).", "Together these used 47 vCPU-minutes."]}}